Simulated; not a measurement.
{"case": "O as an interstitial at the interface of C49-TiSi₂(021) on Si(110)", "method": "The results below are calculated by density functional theory, and not measured. Each follows the name of its functional. The learned potential PET-MAD relaxed 326 starting structures. From its lowest, the roomiest holes and displacements of the best, r²SCAN in our DFT code (PAW, 500 eV, Gaussian smearing of 0.1 eV) relaxed 23 to 0.02 eV/Å on a shifted 3×3 k-mesh, and gave the listed sites' values on 5×5. The slab has a dipole correction. Its two ends are held, at the distance that PET-MAD's relaxation or else the clean cell gave, unless r²SCAN's stress across it was over 0.3 GPa and so reset that. HSE06, also in our DFT code, ran on the whole cell at r²SCAN's structures. Its value is its difference from r²SCAN on 3×3, added to r²SCAN's. Taking that on 2×2 instead moves the energies and shifts that are given by up to 0.01 eV. For 3 of HSE06's sites our DFT code warned that a state with a gap or unpaired electrons might lie lower, which wasn't pursued. Band edges are the bulk crystal's in the same functional, placed in the cell by the potential at its atoms. For the lower density, only each region's lowest site, and any undistorted rival of a distorted one, were relaxed again by r²SCAN in a wider cell, with spin where they had it and values on 2×3. The meshes leave a change of under about 0.03 eV between the densities unresolved. A site has spin only where a moment is given. Nothing has spin–orbit coupling.", "check_against_measurements": "This method failed its check against measurements: r²SCAN missed 14 segregation and partition energies at silicides and germanides by 0.46 eV (root mean square), against 0.28 eV for guessing zero, though nearly all of those rest on one study each and about half weren't at equilibrium. Its shifts at the lowest site missed 22 measured changes in the effective barrier, mostly at unknown densities of dopant, by 0.26 eV, against 0.29 eV for guessing no change, and had the right sign for only 11 of the 15 that were 0.1 eV or more. No measurement tested the segregation energy from the semiconductor's interior, which site is lowest, the barriers themselves, or any value in HSE06 or at the lower density.", "numerical_checks": "In 24 cases at contacts, r²SCAN single points in VASP came within 0.08 eV of our DFT code's for one segregation energy each and any shift, and a finer k-mesh moved those by up to 0.04 eV. A longer search found no lower site for that energy but for a form of Se in Si that only a dense sheet can take. A slab thinner by a fifth moved four dopants' energies at one contact by up to 0.07 eV from the semiconductor's interior and 0.13 eV from the metal's.", "limits": "This is one ordered interface at 0 K, with one dopant atom in each cell. It has no steps, dislocations, vacancies, clusters or second phases, which can dominate a real sample, and nothing tests whether so much of the dopant would dissolve.", "interface": "Calculated figures here are r²SCAN's, unless another method is named. C49-TiSi₂ (space group Cmcm, with a = 3.53, b = 13.52 and c = 3.57 Å before straining) is laid with its (021) face on Si(110), and its [−1 0 0] direction along the semiconductor's [0 0 1]. The semiconductor has r²SCAN's own lattice, and the contact is strained to fit it, by +2.9% along that direction and +0.8% across it. That leaves it under a mean tension of 3.5 GPa, which a relaxed film lacks. That stress lowers a dopant's energy inside the contact by about 0.11 eV for each 5 Å³ that it adds, and does the opposite for one that shrinks the crystal. This orientation was picked because it fits a small cell, and needn't be the one in which a real film grows. The Si ends in a plane of 8 Si. The next plane has 1 Si, and the one over it 3 Si. The bonds from the semiconductor to the contact, up to 1.2 times the sum of the covalent radii, are 12 Si–Ti of 2.58 to 3.14 Å and 5 Si–Si of 2.30 to 2.45 Å. The slab has 29 Å of the semiconductor under 16 Å of the contact. The contact's far face is held on the strained crystal's sites, and is bare. Hydrogen closes every bond of the semiconductor's far face. The learned potential PET-MAD searched over where each crystal ends and how the two lie, with single atoms of Ti and Si added or removed, and r²SCAN relaxed 10 of its lowest structures. The lowest of those was taken. Short anneals with that potential then found no lower arrangement of the same atoms. The search may have missed a lower structure, and kept only abrupt ones, so any mixing or further reaction of the two crystals is left out. The structure wasn't compared with a measured one.", "definitions": "The segregation energy is that of the cell with O on the lowest site found at the interface, less that with it on the lowest found in one side's interior, both as an interstitial. It is negative where the dopant prefers the interface, which reaches from about 3.8 Å under the boundary to 3.2 Å over it. The boundary is the height at which Si, below, meets C49-TiSi₂. The energies in sites count from that lowest site at the interface. Every cell is neutral and has one dopant, so in an interior too the dopants form a sheet. Its carriers can pass to the other side, 1 to 2 nm away, so that reference isn't a bulk crystal's at a set Fermi level. The shift is the doped cell's barrier for electrons less the clean cell's, from the electrostatic potential at the deep atoms of each side, so that it includes any band bending in the first 1 to 2 nm. The barrier for holes changes by as much the other way. A barrier lies between the Fermi level and a band edge of bulk Si, and is negative where the Fermi level is in that band. O was also tried in place of Si or Ti, with DFT only where the potential put that near the lowest. Sites that replace different atoms are compared at the chemical potentials that the crystals Si and TiSi₂ set.", "warnings": ["In r²SCAN the fit leaves C49-TiSi₂ under a mean tension of 3.5 GPa, which can move a misfitting dopant's energy there by tenths of an eV from a relaxed film's.", "Some of these results are doubtful; see the notes after them."], "dopant_density_in_1e14_per_cm2": 1.19, "segregation_energy_eV": {"from the interior of Si": {"r2SCAN": -1.63, "HSE06": -1.53}, "from the interior of C49-TiSi₂": {"r2SCAN": -3.41, "HSE06": -3.41}}, "electron_barrier_shift_eV": {"r2SCAN": -0.04, "HSE06": -0.04}, "lowest_site_at_the_interface": {"relaxed_in": "r2SCAN", "place": "the interface", "sort": "as an interstitial", "height_over_the_boundary_A": 0.3, "neighbours": "1 Si at 1.69 Å and 2 Ti at 1.99 to 2.17 Å"}, "partition_energy_eV": {"inside C49-TiSi₂ less inside Si": {"r2SCAN": 1.78, "HSE06": 1.88}}, "barriers_eV": {"r2SCAN": {"clean": {"for electrons": 0.41, "for holes": 0.37}, "doped": {"for electrons": 0.37, "for holes": 0.41}}, "HSE06": {"clean": {"for electrons": 0.56, "for holes": 0.59}, "doped": {"for electrons": 0.52, "for holes": 0.63}}}, "at_a_lower_density_in_r2SCAN": {"dopant_density_in_1e14_per_cm2": 0.6, "segregation_energy_eV": {"from the interior of Si": -1.63, "from the interior of C49-TiSi₂": -3.37}, "electron_barrier_shift_eV": -0.02, "neighbours_at_the_interface": "1 Si at 1.69 Å and 2 Ti at 1.98 to 2.16 Å"}, "over_all_sorts_of_site_in_r2SCAN": {"lowest_sort": {"at the interface": "as an interstitial", "inside Si": "as an interstitial", "inside C49-TiSi₂": "in place of Si"}, "segregation_energy_eV": {"from the interior of Si": -1.63, "from the interior of C49-TiSi₂": -3.3}, "electron_barrier_shift_eV": -0.04}, "sites": [{"relaxed_in": "r2SCAN", "place": "the interior of Si", "sort": "as an interstitial", "height_over_the_boundary_A": -15.2, "neighbours": "2 Si at 1.61 Å", "counts_as_the_interface": false, "energy_eV": {"r2SCAN": 1.63, "HSE06": 1.53}}, {"relaxed_in": "r2SCAN", "place": "the interface", "sort": "as an interstitial", "height_over_the_boundary_A": -2.0, "neighbours": "2 Si at 1.65 Å", "counts_as_the_interface": true, "energy_eV": {"r2SCAN": 1.25}, "electron_barrier_shift_eV": {"r2SCAN": 0.07}}, {"relaxed_in": "r2SCAN", "place": "the interface", "sort": "as an interstitial", "height_over_the_boundary_A": -0.3, "neighbours": "2 Si at 1.68 Å and 1 Ti at 2.17 Å", "counts_as_the_interface": true, "energy_eV": {"r2SCAN": 1.02}, "electron_barrier_shift_eV": {"r2SCAN": -0.02}}, {"relaxed_in": "r2SCAN", "place": "the interface", "sort": "as an interstitial", "height_over_the_boundary_A": 0.2, "neighbours": "1 Si at 1.64 Å and 2 Ti at 2.03 to 2.27 Å", "counts_as_the_interface": true, "energy_eV": {"r2SCAN": 1.04}, "electron_barrier_shift_eV": {"r2SCAN": 0.01}}, {"relaxed_in": "r2SCAN", "place": "the interface", "sort": "as an interstitial", "height_over_the_boundary_A": 0.3, "neighbours": "1 Si at 1.69 Å and 2 Ti at 1.99 to 2.17 Å", "counts_as_the_interface": true, "energy_eV": {"r2SCAN": 0.0, "HSE06": 0.0}, "electron_barrier_shift_eV": {"r2SCAN": -0.04, "HSE06": -0.04}}, {"relaxed_in": "r2SCAN", "place": "the interior of C49-TiSi₂", "sort": "in place of Si", "height_over_the_boundary_A": 8.6, "neighbours": "1 Si at 1.77 Å and 3 Ti at 2.00 to 2.17 Å", "replaces_atom": 215, "moved_off_that_site_A": 1.0, "counts_as_the_interface": false, "energy_eV": {"r2SCAN": 3.3}}, {"relaxed_in": "r2SCAN", "place": "the interior of C49-TiSi₂", "sort": "as an interstitial", "height_over_the_boundary_A": 9.9, "neighbours": "1 Si at 1.65 Å and 3 Ti at 2.04 to 2.10 Å", "counts_as_the_interface": false, "energy_eV": {"r2SCAN": 3.42}}, {"relaxed_in": "r2SCAN", "place": "the interior of C49-TiSi₂", "sort": "as an interstitial", "height_over_the_boundary_A": 11.2, "neighbours": "2 Si at 1.71 to 1.81 Å and 2 Ti at 2.09 to 2.10 Å", "counts_as_the_interface": false, "energy_eV": {"r2SCAN": 3.41, "HSE06": 3.41}}], "change_in_an_electrons_potential_energy": {"about": "In r²SCAN, with the dopant on that lowest site: the median over the other atoms in slices of 4 Å, against the deep atoms of Si.", "height_over_the_boundary_A": [-30, -27, -22, -17, -13, -9, -6, -2, 2, 6, 10, 14, 16], "eV": [0.0, 0.0, 0.0, 0.0, 0.0, 0.0, 0.0, 0.05, 0.0, 0.04, 0.04, 0.04, 0.04]}, "structures": {"about": "Cartesian positions in Å, both relaxed in r²SCAN. The doped one has the lowest site at the interface, and began from PET-MAD's relaxed structure. Atoms count from 1.", "cell": [[7.6993, 5.4442, 0.0], [-7.6993, 5.4442, 0.0], [0.0, 0.0, 60.3723]], "boundary_z": 37.36, "held_atoms": [1, 2, 3, 4, 13, 14, 15, 16, 25, 26, 27, 28, 37, 38, 39, 40, 49, 50, 51, 52, 53, 54, 55, 56, 190, 191, 193, 194, 208, 209, 211, 212, 226, 227, 229, 230], "clean": ["Si -1.937 8.172 7.717", "Si -3.861 4.068 7.717", "Si 7.688 5.440 9.626", "Si -1.936 6.799 9.626", "Si 1.914 2.717 11.548", "Si -0.011 9.523 11.548", "Si 3.839 5.439 13.472", "Si 1.914 1.356 13.472", "Si -1.936 2.718 15.397", "Si 3.839 4.078 15.397", "Si -0.010 5.439 17.322", "Si 5.764 6.801 17.322", "Si 1.913 2.728 7.717", "Si -0.012 9.512 7.717", "Si 3.838 5.440 9.626", "Si 1.913 1.355 9.626", "Si -1.936 2.718 11.548", "Si 3.838 4.078 11.548", "Si -0.011 5.439 13.473", "Si 5.763 6.801 13.472", "Si 1.914 8.162 15.396", "Si -0.011 4.079 15.397", "Si -3.860 5.440 17.321", "Si 1.914 6.800 17.321", "Si 1.913 8.172 7.717", "Si -0.012 4.067 7.717", "Si -3.861 5.440 9.626", "Si 1.913 6.799 9.626", "Si -1.936 8.162 11.548", "Si -3.861 4.078 11.548", "Si 7.688 5.439 13.471", "Si -1.936 6.801 13.472", "Si 1.914 2.718 15.397", "Si -0.011 9.523 15.396", "Si 3.839 5.439 17.322", "Si 1.914 1.357 17.322", "Si -1.937 2.728 7.717", "Si 3.838 4.068 7.717", "Si -0.011 5.440 9.626", "Si 5.763 6.800 9.626", "Si 1.914 8.162 11.548", "Si -0.011 4.078 11.548", "Si -3.861 5.439 13.472", "Si 1.914 6.801 13.472", "Si -1.935 8.162 15.397", "Si -3.860 4.079 15.397", "Si 7.689 5.440 17.320", "Si -1.935 6.801 17.322", "H -1.936 7.305 6.500", "H -3.862 4.935 6.500", "H 1.913 1.861 6.501", "H -0.012 10.379 6.500", "H 1.913 7.305 6.500", "H -0.012 4.935 6.501", "H -1.936 1.861 6.501", "H 3.838 4.935 6.501", "Si 1.914 8.162 19.245", "Si -0.010 4.079 19.248", "Si -3.860 5.440 21.171", "Si 1.915 6.800 21.169", "Si -1.934 8.161 23.096", "Si -3.860 4.079 23.096", "Si 7.689 5.441 25.011", "Si -1.935 6.800 25.022", "Si 1.916 2.719 26.953", "Si -0.009 9.522 26.929", "Si 3.842 5.436 28.877", "Si 1.915 1.363 28.883", "Si -1.944 2.722 30.797", "Si 3.851 4.063 30.800", "Si -1.935 8.162 19.246", "Si -3.860 4.079 19.246", "Si 7.689 5.440 21.167", "Si -1.935 6.800 21.171", "Si 1.915 2.718 23.099", "Si -0.010 9.523 23.089", "Si 3.841 5.439 25.023", "Si 1.915 1.358 25.025", "Si -1.938 2.720 26.947", "Si 3.841 4.078 26.949", "Si -0.011 5.435 28.881", "Si 5.762 6.803 28.871", "Si 1.909 8.163 30.771", "Si -0.017 4.080 30.818", "Si -1.935 2.718 19.246", "Si 3.840 4.079 19.247", "Si -0.010 5.439 21.173", "Si 5.764 6.801 21.171", "Si 1.915 8.162 23.092", "Si -0.010 4.079 23.099", "Si -3.861 5.440 25.021", "Si 1.915 6.799 25.016", "Si -1.934 8.160 26.947", "Si -3.862 4.082 26.947", "Si 7.690 5.448 28.841", "Si -1.933 6.797 28.873", "Si 1.913 2.721 30.821", "Si -0.007 9.532 30.751", "Si 1.915 2.718 19.247", "Si -0.010 9.523 19.244", "Si 3.840 5.439 21.172", "Si 1.915 1.357 21.173", "Si -1.935 2.718 23.096", "Si 3.840 4.078 23.097", "Si -0.010 5.439 25.026", "Si 5.764 6.802 25.021", "Si 1.916 8.160 26.937", "Si -0.010 4.077 26.953", "Si -3.863 5.441 28.875", "Si 1.915 6.795 28.858", "Si -1.920 8.156 30.798", "Si -3.868 4.080 30.800", "Si -0.016 5.416 32.767", "Si -1.931 1.365 32.726", "Si 1.970 8.216 34.485", "Si 0.027 4.072 34.738", "Si -3.828 5.177 36.768", "Si 1.849 7.325 36.621", "Si -3.853 5.446 32.722", "Si 1.914 6.763 32.666", "Si -2.017 8.195 34.639", "Si -3.829 4.114 34.658", "Si 0.054 10.661 36.359", "Si -2.172 6.932 36.632", "Si -0.839 9.582 38.281", "Si 3.836 5.439 32.712", "Si 1.926 1.373 32.760", "Si -1.928 2.738 34.653", "Si 3.776 4.157 34.702", "Si 0.058 5.795 36.368", "Si -1.783 1.261 36.507", "Si -0.927 5.861 38.452", "Si -0.009 0.020 32.652", "Si -1.951 6.802 32.733", "Si 1.923 2.638 34.775", "Si -0.028 9.418 34.446", "Si 3.695 5.748 36.577", "Si -5.761 6.617 36.711", "Si -0.884 2.389 38.343", "Si 3.460 3.811 37.837", "Ti -5.907 4.203 38.712", "Ti -2.708 4.162 39.197", "Si 3.177 4.163 40.140", "Si -0.045 4.115 39.810", "Ti -4.298 4.145 41.910", "Ti -1.010 4.147 42.243", "Si 5.409 4.145 40.952", "Si 4.766 4.153 43.231", "Si 1.624 4.154 42.867", "Si 0.838 9.595 41.258", "Si -0.685 9.585 44.054", "Si -5.241 4.147 44.416", "Ti 1.734 5.842 38.792", "Ti 5.031 5.885 39.145", "Si -4.489 6.006 39.908", "Si -0.051 0.528 39.714", "Ti 3.397 5.990 41.942", "Ti 6.713 5.953 42.242", "Si -2.392 5.982 40.961", "Si -2.950 5.960 43.251", "Si -6.068 5.946 42.853", "Si 0.809 5.967 41.312", "Si -0.700 5.972 44.057", "Si 2.452 5.966 44.427", "Ti 1.697 2.385 38.980", "Ti -2.565 7.814 39.154", "Si 3.210 7.746 39.802", "Si 0.053 7.771 39.653", "Ti -4.312 7.763 41.951", "Ti -0.957 7.783 42.200", "Si -2.394 2.307 40.921", "Si -2.949 2.338 43.232", "Si 1.637 7.789 42.833", "Si 0.769 2.312 41.362", "Si -0.705 2.331 44.064", "Si 2.441 2.332 44.429", "Ti -2.641 4.148 45.071", "Ti 0.670 4.152 45.345", "Si -1.275 9.592 46.350", "Si 3.281 4.152 45.997", "Ti -0.986 4.150 48.174", "Ti 2.315 4.150 48.453", "Si 0.960 9.592 47.187", "Si 0.353 9.594 49.489", "Si 4.948 4.151 49.139", "Si -3.594 4.150 47.578", "Ti 0.708 4.150 51.285", "Ti 3.945 4.150 51.566", "Si -5.113 4.150 50.340", "Si -5.576 4.150 52.676", "Si -1.013 9.594 52.303", "Si -1.942 4.149 50.745", "Si -3.331 4.150 53.500", "Si -0.195 4.150 53.872", "Ti 5.056 5.967 45.069", "Ti 0.673 0.514 45.343", "Si -1.281 5.969 46.355", "Si -4.418 5.962 45.999", "Ti 6.713 5.965 48.174", "Ti -5.383 5.964 48.455", "Si 0.956 5.967 47.187", "Si 0.351 5.966 49.490", "Si -2.754 5.965 49.140", "Si 4.107 5.963 47.577", "Ti 0.708 0.521 51.285", "Ti -3.752 5.963 51.568", "Si 2.586 5.966 50.338", "Si 2.124 5.965 52.676", "Si -1.013 5.965 52.303", "Si 5.756 5.965 50.746", "Si 4.368 5.965 53.500", "Si -0.195 0.521 53.872", "Ti -2.647 7.779 45.061", "Ti 0.677 7.780 45.339", "Si -1.287 2.333 46.361", "Si 3.283 7.781 45.998", "Ti -0.986 7.781 48.173", "Ti 2.317 7.780 48.454", "Si 0.953 2.332 47.187", "Si 0.351 2.336 49.490", "Si -2.751 2.336 49.141", "Si -3.595 7.779 47.579", "Ti 0.707 7.780 51.285", "Ti 3.947 7.779 51.566", "Si 2.587 2.335 50.339", "Si 2.124 2.336 52.676", "Si -1.013 2.336 52.303", "Si -1.943 7.779 50.749", "Si -3.331 7.780 53.500", "Si -0.195 7.780 53.872"], "doped": ["Si -1.937 8.172 7.621", "Si -3.861 4.068 7.621", "Si 7.688 5.440 9.529", "Si -1.936 6.799 9.530", "Si 1.908 2.723 11.450", "Si -0.017 9.528 11.453", "Si 3.828 5.452 13.374", "Si 1.903 1.369 13.376", "Si -1.951 2.737 15.298", "Si 3.824 4.098 15.301", "Si -0.030 5.465 17.223", "Si 5.744 6.826 17.225", "Si 1.913 2.728 7.621", "Si -0.012 9.512 7.621", "Si 3.838 5.440 9.530", "Si 1.913 1.355 9.530", "Si -1.942 2.723 11.450", "Si 3.832 4.084 11.453", "Si -0.021 5.452 13.374", "Si 5.753 6.813 13.376", "Si 1.899 8.181 15.298", "Si -0.026 4.097 15.301", "Si -3.880 5.465 17.221", "Si 1.895 6.826 17.224", "Si 1.913 8.172 7.621", "Si -0.012 4.067 7.621", "Si -3.861 5.440 9.530", "Si 1.913 6.799 9.530", "Si -1.942 8.167 11.450", "Si -3.867 4.084 11.453", "Si 7.678 5.452 13.373", "Si -1.946 6.813 13.376", "Si 1.899 2.737 15.298", "Si -0.026 9.542 15.299", "Si 3.819 5.465 17.223", "Si 1.895 1.382 17.225", "Si -1.937 2.728 7.621", "Si 3.838 4.068 7.621", "Si -0.011 5.440 9.530", "Si 5.763 6.800 9.530", "Si 1.908 8.167 11.450", "Si -0.017 4.084 11.454", "Si -3.871 5.452 13.374", "Si 1.903 6.813 13.376", "Si -1.951 8.181 15.298", "Si -3.876 4.097 15.300", "Si 7.669 5.465 17.221", "Si -1.955 6.826 17.225", "H -1.936 7.305 6.404", "H -3.862 4.935 6.404", "H 1.913 1.861 6.404", "H -0.012 10.379 6.404", "H 1.913 7.305 6.404", "H -0.012 4.935 6.405", "H -1.936 1.861 6.404", "H 3.838 4.935 6.404", "Si 1.890 8.193 19.146", "Si -0.035 4.111 19.150", "Si -3.889 5.478 21.068", "Si 1.886 6.838 21.073", "Si -1.968 8.207 22.996", "Si -3.894 4.123 22.994", "Si 7.651 5.492 24.910", "Si -1.973 6.852 24.923", "Si 1.873 2.778 26.849", "Si -0.052 9.580 26.831", "Si 3.794 5.502 28.778", "Si 1.867 1.428 28.779", "Si -1.992 2.789 30.704", "Si 3.797 4.139 30.705", "Si -1.959 8.194 19.147", "Si -3.885 4.110 19.147", "Si 7.660 5.479 21.067", "Si -1.964 6.839 21.073", "Si 1.881 2.764 22.997", "Si -0.044 9.568 22.991", "Si 3.802 5.491 24.923", "Si 1.877 1.409 24.924", "Si -1.980 2.777 26.848", "Si 3.798 4.137 26.852", "Si -0.060 5.500 28.779", "Si 5.716 6.866 28.777", "Si 1.855 8.230 30.684", "Si -0.070 4.153 30.716", "Si -1.960 2.750 19.147", "Si 3.815 4.111 19.150", "Si -0.040 5.478 21.073", "Si 5.735 6.839 21.074", "Si 1.881 8.206 22.994", "Si -0.044 4.124 23.001", "Si -3.899 5.492 24.913", "Si 1.876 6.851 24.921", "Si -1.977 8.219 26.846", "Si -3.905 4.138 26.837", "Si 7.643 5.510 28.742", "Si -1.981 6.864 28.774", "Si 1.860 2.795 30.711", "Si -0.059 9.603 30.657", "Si 1.890 2.750 19.147", "Si -0.035 9.555 19.146", "Si 3.811 5.478 21.072", "Si 1.886 1.396 21.074", "Si -1.969 2.763 22.997", "Si 3.806 4.123 23.000", "Si -0.049 5.490 24.925", "Si 5.726 6.853 24.925", "Si 1.872 8.218 26.841", "Si -0.054 4.135 26.853", "Si -3.910 5.507 28.755", "Si 1.866 6.859 28.768", "Si -1.975 8.230 30.698", "Si -3.920 4.144 30.670", "Si -0.076 5.504 32.658", "Si -1.985 1.437 32.642", "Si 1.895 8.266 34.451", "Si -0.045 4.164 34.617", "Si -3.938 5.491 36.388", "Si 1.827 7.292 36.572", "Si -3.914 5.531 32.565", "Si 1.860 6.844 32.594", "Si -2.066 8.271 34.546", "Si -3.900 4.174 34.464", "Si -0.032 10.752 36.281", "Si -2.117 7.030 36.555", "Si -0.764 9.566 38.222", "Si 3.783 5.515 32.622", "Si 1.865 1.455 32.648", "Si -1.986 2.817 34.572", "Si 3.731 4.229 34.604", "Si 0.010 5.813 36.310", "Si -1.844 1.356 36.442", "Si -0.947 5.816 38.418", "Si -0.059 0.090 32.561", "Si -2.007 6.882 32.634", "Si 1.850 2.755 34.639", "Si -0.084 9.502 34.369", "Si 3.683 5.750 36.520", "Si -5.895 6.796 36.573", "Si -0.869 2.354 38.334", "Si 3.479 3.824 37.817", "Ti -5.828 4.080 38.787", "Ti -2.757 4.120 39.162", "Si 3.182 4.147 40.124", "Si -0.033 4.091 39.794", "Ti -4.287 4.113 41.914", "Ti -0.997 4.124 42.235", "Si 5.418 4.117 40.948", "Si 4.788 4.129 43.233", "Si 1.629 4.129 42.863", "Si 0.850 9.553 41.267", "Si -0.670 9.563 44.055", "Si -5.231 4.127 44.421", "Ti 1.732 5.833 38.769", "Ti 5.056 5.848 39.144", "Si -4.534 6.013 40.014", "Si -0.011 0.474 39.691", "Ti 3.414 5.953 41.960", "Ti 6.735 5.927 42.234", "Si -2.378 5.959 40.943", "Si -2.928 5.942 43.245", "Si -6.056 5.925 42.858", "Si 0.820 5.944 41.302", "Si -0.687 5.949 44.056", "Si 2.461 5.942 44.433", "Ti 1.715 2.367 38.952", "Ti -2.557 7.799 39.122", "Si 3.196 7.651 39.932", "Si 0.049 7.737 39.637", "Ti -4.296 7.748 41.960", "Ti -0.950 7.754 42.198", "Si -2.355 2.270 40.918", "Si -2.928 2.310 43.233", "Si 1.647 7.757 42.842", "Si 0.788 2.287 41.345", "Si -0.690 2.311 44.062", "Si 2.451 2.314 44.432", "Ti -2.632 4.129 45.068", "Ti 0.678 4.132 45.348", "Si -1.268 9.576 46.350", "Si 3.291 4.134 45.997", "Ti -0.980 4.137 48.176", "Ti 2.323 4.138 48.454", "Si 0.967 9.577 47.188", "Si 0.356 9.586 49.489", "Si 4.954 4.141 49.139", "Si -3.586 4.136 47.577", "Ti 0.710 4.146 51.286", "Ti 3.947 4.145 51.565", "Si -5.110 4.141 50.340", "Si -5.576 4.150 52.676", "Si -1.013 9.594 52.304", "Si -1.940 4.143 50.745", "Si -3.331 4.150 53.500", "Si -0.195 4.150 53.872", "Ti 5.067 5.948 45.072", "Ti 0.683 0.498 45.344", "Si -1.272 5.952 46.355", "Si -4.409 5.946 45.999", "Ti 6.720 5.954 48.176", "Ti -5.377 5.953 48.455", "Si 0.963 5.951 47.188", "Si 0.355 5.957 49.490", "Si -2.748 5.955 49.140", "Si 4.114 5.949 47.577", "Ti 0.710 0.516 51.286", "Ti -3.751 5.959 51.569", "Si 2.589 5.958 50.339", "Si 2.124 5.965 52.676", "Si -1.013 5.965 52.304", "Si 5.759 5.959 50.747", "Si 4.368 5.965 53.500", "Si -0.195 0.521 53.872", "Ti -2.635 7.758 45.064", "Ti 0.686 7.760 45.341", "Si -1.277 2.318 46.359", "Si 3.293 7.763 45.998", "Ti -0.979 7.768 48.175", "Ti 2.324 7.768 48.454", "Si 0.960 2.319 47.188", "Si 0.355 2.327 49.492", "Si -2.745 2.326 49.142", "Si -3.587 7.765 47.580", "Ti 0.708 7.775 51.286", "Ti 3.949 7.774 51.567", "Si 2.590 2.327 50.340", "Si 2.124 2.336 52.676", "Si -1.013 2.336 52.304", "Si -1.940 7.773 50.750", "Si -3.331 7.780 53.500", "Si -0.195 7.780 53.872", "O -4.010 4.359 37.640"]}, "notes_on_the_results": {"warnings": ["Inside C49-TiSi₂, r²SCAN puts O 0.11 eV lower in place of Si, so the main value from there isn't counted from its lowest site."]}, "run_times": ["r²SCAN relaxation in our DFT code, 25 runs (230 to 231 atoms): 370 to 1,259 s each on 16 vCPUs (AMD EPYC).", "search of the dopant's sites with the learned potential PET-MAD (230 atoms): 991 s on 16 vCPUs (Intel Xeon).", "r²SCAN single point in our DFT code, 18 runs (2 to 231 atoms): 3 to 922 s each on 16 vCPUs (AMD EPYC).", "r²SCAN single point in our DFT code, 5 runs (231 to 461 atoms): 331 to 525 s each on 32 vCPUs (AMD EPYC).", "HSE06 single point in our DFT code, 4 runs (230 to 231 atoms): 399 to 522 s each on 60 vCPUs (AMD EPYC, Intel Xeon).", "HSE06 single point in our DFT code, 4 runs (230 to 231 atoms): 169 to 268 s each on 32 vCPUs (AMD EPYC).", "r²SCAN relaxation in our DFT code, 4 runs (460 to 461 atoms): 490 to 904 s each on 32 vCPUs (AMD EPYC).", "r²SCAN band edges of a bulk crystal in our DFT code, 2 runs (2 atoms): 5 s each on 16 vCPUs (AMD EPYC).", "HSE06 band edges of a bulk crystal in our DFT code (2 atoms): 7 s on 16 vCPUs (AMD EPYC)."]}